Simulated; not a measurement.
{"formula": "GaN", "space_group": "F-43m", "property": "the optical frequencies, with the atoms that move in each", "method": {"name": "lattice dynamics at Γ, starting from the crystal as relaxed in r²SCAN+D4", "program": "our DFT code", "run_in": "r²SCAN+D4", "as_run": ["Our DFT code calculated the vibrations at Γ from displacements in r²SCAN+D4, for the relaxed crystal."], "in_general": "The harmonic frequencies at the zone centre of the primitive cell are calculated in the ground state's own method and magnetic order, for a metal or an insulator. They leave out the longitudinal shift, anharmonicity and the rest of the zone, so they can't show that a crystal is stable. Against 15 or more crystals' measurements, r²SCAN's and HSE06's highest frequency was typically 2 or 3% off, more if soft. Our DFT code gives the force constants, or VASP the forces on displaced atoms, from which our own scripts take them. The scripts impose the crystal's symmetry and the acoustic sum rule, and find the modes."}, "notes": ["Our DFT code calculated the vibrations at Γ from displacements in r²SCAN+D4, for the relaxed crystal."], "structure": {"cell": {"a": 4.483}, "sites": [["Ga", "4a", 0, 0, 0], ["N", "4c", 0.25, 0.25, 0.25]], "relaxed_in": "r²SCAN+D4", "starting_structure": "a calculated one from the Open Quantum Materials Database"}, "values": {"lowest_optical_vibration_at_Γ_in_cm⁻¹": 554, "highest_vibration_at_Γ_without_the_longitudinal_shift_in_cm⁻¹": 554}, "notes_on_the_results": {"notes": ["Optical vibrations at Γ in cm⁻¹: 554 (×3). Its kinetic energy is 83% N and 17% Ga. In a polar crystal these are the transverse frequencies.", "Each element's frequency in cm⁻¹, if one of its atoms moved in every primitive cell, all in step, with the other atoms held, as a root mean square over sites and directions: Ga 227 and N 506. That leaves out the forces between an atom and its own copies, the nearest 3.2 Å away, so an atom that moved alone could be far faster. The root mean square of all the frequencies at Γ, with the three acoustic ones as zero, is 392 cm⁻¹."]}, "run_times": {"this_calculation": ["Our DFT code, r²SCAN+D4 finite-difference Γ-point phonons with their ground state (2 atoms, 9×9×9 k-mesh): 6 s on 4 vCPUs (AMD EPYC)."]}}